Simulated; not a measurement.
{"formula": "LuNiSn4", "space_group": "Cmmm", "property": "surface energy and work function", "of": {"face": "(1 3 0)", "terminations": ["Sn, with Sn at 0.57 Å and Sn at 0.68 Å beneath it as cut", "Sn, with Sn at 0.11 Å and NiSn at 0.76 Å beneath it as cut"]}, "method": {"name": "r²SCAN on a slab", "program": "dft", "known_error": "In our r²SCAN tests, work functions were 0.2 eV too low on average and up to 0.7 (37 faces of 16 crystals), and five elements' mean surface energies within 21% of measurement; compounds' are untested."}, "notes": ["The slab has no spin, so any moment that Ni would take up at the face is left out.", "The surface stress is rough: in our test on one face of a metal, it went from 0.8 to 1.9 N/m with the mesh and the thickness.", "The slab's two sides differ, so its energy and stress are their means, and any pair of numbers is in the order of the terminations.", "The slab is bare and stoichiometric. A learned potential (PET-OMat) chose its cut and starting positions, from which r²SCAN relaxed it, with its middle held. A reconstruction may have been missed, and no other thickness was tried.", "The values leave out spin–orbit coupling.", "The remaining notes are on the crystal's structure and ground state.", "r²SCAN puts grey tin, the reference for Sn, about 0.1 eV per atom too far below white tin, the metal (against the real difference in Mehl et al., arXiv:2010.07168). So a metal's formation energy can be about 0.1 eV too high for each Sn atom, as our fit to measured intermetallics also finds, with a wide scatter. That changes its energy above the hull only where elemental Sn is a competing phase."], "values": {"mean_surface_energy_J_per_m2": 0.68, "work_function_eV": [4.4, 4.37], "mean_tensile_surface_stress_averaged_over_directions_N_per_m": 2.0, "outer_atoms_move_out_from_slab_middle_A": [{"Sn": 0.26}, {"Sn": -0.07}]}, "structure": {"cell": {"a": 4.363, "b": 28.274, "c": 4.398}, "sites": [["Lu", "4i", 0, 0.3073, 0], ["Ni", "4j", 0, 0.0524, 0.5], ["Sn", "2a", 0, 0, 0], ["Sn", "2c", 0.5, 0, 0.5], ["Sn", "4i", 0, 0.1094, 0], ["Sn", "4j", 0, 0.2145, 0.5], ["Sn", "4j", 0, 0.3902, 0.5]], "relaxed_in": "r²SCAN", "starting_structure": "a calculated one from the Materials Project", "slab": {"atoms": 36, "thickness_A": 11.9, "surface_cell": {"a": 4.4, "b": 15.58, "gamma": 90.0}}}, "ground_state": {"method": "r²SCAN", "program": "dft", "energy_above_hull_meV_per_atom": 68, "magnetic_order": "none"}, "notes_on_the_results": {"notes": ["The cut breaks 14.6 Sn–Sn (2.97 to 3.68 Å), 8.8 Lu–Sn (3.16 to 3.21 Å) and 5.8 Ni–Sn (2.64 to 2.72 Å) bonds per nm², for the two new faces together.", "Another cut of this face gives 0.68 J/m²."]}, "run_times": {"this_property": ["The learned potential PET-OMat, first guess at the structure, which DFT may not use (12 atoms): 9 s on 4 vCPUs (Intel Xeon).", "The learned potential PET-OMat, screening and relaxations of candidate slabs, 3 runs (at most 112 atoms): from 33 s (1 face) to 7.4 min (16 faces) on 16 vCPUs (AMD EPYC), summing to 8.8 min.", "r²SCAN relaxation in a fixed cell, 5 runs (cell with vacuum): from 42 s (12 atoms, 81 k-points, 4 steps) to 13 min (72 atoms, 18 k-points, 6 steps) on 16 vCPUs (Intel Xeon), summing to 25 min.", "r²SCAN single point, 10 runs: from 27 s (12 atoms, 169 k-points, cell with vacuum) to 3.9 min (72 atoms, 26 k-points, cell with vacuum) on 16 vCPUs (Intel Xeon), summing to 16 min.", "Together these used 13 vCPU-hours.", "These runs were for 5 cuts of its faces together."]}}